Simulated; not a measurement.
{"formula": "Ti2Pt2GaSb", "space_group": "I-42d", "property": "spin–orbit splittings at the band edges", "method": {"name": "r²SCAN with spin–orbit coupling", "program": "dft", "known_error": "In our tests on 11 semiconductors with no atom heavier than tellurium, r²SCAN's split-off energies were typically 5% under the measured ones (in Carrier and Wei, arXiv:cond-mat/0403409), while its gaps are usually too narrow, and its spin splittings have had only one test against measurement (Sakano et al., arXiv:1205.3005)."}, "notes": ["The bands, and so the gap, were made self-consistent with spin–orbit coupling, with no atom moved.", "The remaining notes are on the crystal's structure and ground state.", "In an intermetallic compound, boride, carbide or silicide of a transition metal, the gap in r²SCAN can be too wide as well as too narrow.", "With spin–orbit coupling a gap in r²SCAN is usually too narrow, so it needn't be nearer the real one than the gap without."], "structure": {"cell": {"a": 6.087, "c": 12.15}, "sites": [["Ti", "8c", 0, 0, 0.2438], ["Pt", "8d", 0.2412, 0.25, 0.125], ["Ga", "4a", 0, 0, 0], ["Sb", "4b", 0, 0, 0.5]], "relaxed_in": "r²SCAN", "starting_structure": "a calculated one from the Open Quantum Materials Database"}, "values": {"r²SCAN_gap_without_the_coupling_eV": 0.92, "r²SCAN_gap_with_the_coupling_eV": 0.81, "valence_top_at": "Γ", "conduction_bottom_at": "Γ", "valence_spin_splitting_meV": 0, "conduction_spin_splitting_meV": 0, "conduction_spin_splitting_coefficient_α_eV_Å": "under 0.05"}, "ground_state": {"method": "r²SCAN", "program": "dft", "energy_above_hull_meV_per_atom": 0, "magnetic_order": "none"}, "notes_on_the_results": {"notes": ["Without the coupling, the valence edge at Γ has three levels within 10 meV. With it, the second pair of levels there lies under 1 meV lower than the first, and the third 412 meV lower. The closest fit to one threefold level has a split-off energy of 412 meV. That doesn't count as a value, since without the coupling another level lies 520 meV lower, and the coupling here may be strong enough to mingle the two.", "Without the coupling, the conduction edge isn't a threefold level that lies clear of the other bands, so it gets no split-off energy.", "Spins at the valence edge: the band's two branches lie within 1 meV of each other. At Γ the level is fourfold, or nearly, so no one linear coefficient describes it.", "Spins at the conduction edge: the band's two branches lie within 1 meV of each other. Near Γ they have no splitting that is linear in k, or one with a coefficient under 0.05 eV Å. The fit gives about 0.009, which is too small to be resolved here."]}, "run_times": {"this_property": ["r²SCAN+SOC single point with band energies (12 atoms, 75 k-points, with a search for the band edges over many further k-points): 46 s on 16 vCPUs (AMD EPYC)."]}}